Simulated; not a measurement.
{"formula": "Ca2MgIr3Si4", "space_group": "P-4m2", "property": "orbital make-up of the electronic states", "method": {"name": "r²SCAN, with Löwdin's projections of the states", "program": "our DFT code", "known_error": "In our tests on 61 crystals, our DFT code and VASP agreed within 0.05 eV on a centre and 1 point on a share nine times in ten, but another choice of orbitals often changes a share by 10 to 60% of itself, and typically moves a centre by 0.1 eV, or by 0.3 for an early metal's d and 0.7 for a metal's p."}, "notes": ["Our DFT code projects the states on free atoms' orbitals, made orthogonal by Löwdin's method, and our own script averages over energy, so counts and shares are approximate.", "A shell's centre is the mean energy of the middle 80% of its filled states, over all its element's atoms, and its marks are the means around their 10% and 90% points. Its count includes its share of the bonds, so a formally empty shell has one too.", "Energies are from the Fermi level, and states are counted down to −12 eV, or −17 for Si 3p. A shell may have gaps between its marks, so its centre is a mean and needn't be a level. Weight in a distant band can pull a mark far out, and the centre too.", "Densities of states are of both spins, and are converged to about 5%, except beside narrow peaks and in dips. Those at the Fermi level are averaged over about 0.1 eV, so beside a steep edge they take in its tail.", "The rest of the states lies in shells that aren't named, such as most elements' outer s, or in no orbital, as between the atoms. Most metals' empty p shells aren't projected on, so their neighbours' counts and shares take in part of that weight.", "The empty d shell of Ca is projected on for the shares, and not for the counts.", "The d shell of Ca is wide enough to take in part of the neighbours' states, so its weight at the Fermi level can be too high.", "These states are calculated without spin–orbit coupling, which would split Ir 5d."], "values": {"filled_shells": {"Ir 5d": {"electrons_per_atom": 8.3, "centre_eV": -3.24, "lower_mark_eV": -5.6, "upper_mark_eV": -1.3}, "Si 3p": {"electrons_per_atom": 3.1, "centre_eV": -3.64, "lower_mark_eV": -6.6, "upper_mark_eV": -0.6}}, "states_at_the_fermi_level_per_eV_per_atom": 0.51, "mean_states_per_eV_per_atom_in_ranges_from_the_fermi_level": {"−1.5 to 0 eV": 0.49, "−0.3 to 0 eV": 0.49, "0 to 0.3 eV": 0.47, "0 to 1.5 eV": 0.38}, "shares_at_the_fermi_level_percent": {"Si 3p": 38, "Ir 5d": 32, "Ca 3d": 17, "the rest": 12}, "states_at_the_fermi_level_per_eV_per_atom_of_its_element": {"Ca 3d": 0.44, "Ir 5d": 0.55, "Si 3p": 0.49}}, "structure": {"cell": {"a": 4.113, "c": 10.29}, "sites": [["Ca", "2g", 0, 0.5, 0.2582], ["Mg", "1a", 0, 0, 0], ["Ir", "1b", 0.5, 0.5, 0], ["Ir", "2g", 0, 0.5, 0.6228], ["Si", "1c", 0.5, 0.5, 0.5], ["Si", "1d", 0, 0, 0.5], ["Si", "2g", 0, 0.5, 0.855]], "relaxed_in": "r²SCAN", "starting_structure": "a calculated one from the Alexandria database"}, "ground_state": {"method": "r²SCAN", "program": "our DFT code", "energy_above_hull_meV_per_atom": 115, "magnetic_order": "none"}, "notes_on_the_results": {"notes": ["Within 1.5 eV of the Fermi level the density of states, per eV and atom and averaged over about 0.1 eV, is highest (0.53) at −1.40 eV. Within 1.5 eV of the Fermi level it is lowest (0.24) at +1.40 eV."]}, "run_times": {"this_property": ["Our DFT code, r²SCAN single point with density of states, 2 runs (10 atoms, 324 k-points, 1,792-point k-mesh for the density of states): 21 to 22 s each on 16 vCPUs (AMD EPYC).", "Of these, the runs added for the analysis of the shells (methods run: r²SCAN) used 5.6 vCPU-minutes.", "Of these, the runs added for the analysis of the Fermi level (methods run: r²SCAN) used 5.9 vCPU-minutes.", "A calculation may also rest on runs that weren't added for it."]}}